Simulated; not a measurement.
{"formula": "La4RhInGe4", "space_group": "C2/m", "property": "electric field gradients and quadrupole couplings", "method": {"name": "r²SCAN", "program": "dft", "known_error": "In our tests on 74 crystals, none a known magnet or with a U, 83 quadrupole couplings lay typically 10% from the measured ones, but small ones can be far off, and in four salts with nearly degenerate d orbitals Fe's Mössbauer splittings were mostly 1.6 to 3 times too large."}, "notes": ["The gradients are for atoms at rest. Vzz is the tensor's principal value of largest size. A coupling is the size of eQVzz/h, for the isotope's tabulated quadrupole moment Q (Stone, IAEA, INDC(NDS)-0833, 2021). A site's number counts its element's sites in the structure's order.", "Spin–orbit coupling is left out, which can move the gradients at and beside In. In our tests it moved some heavy elements' by next to nothing, and Bi's in Bi₂Se₃ by over half.", "The gradients are those of the magnetic state, whose order, uneven filling of the orbitals or slight distortion can give a site a gradient or an asymmetry that the structure's symmetry forbids. Where it makes a site's atoms differ, the largest is given. An NQR line leaves out the hyperfine field of that order, which would split it."], "caution": "Some of these results are doubtful; see the notes after them.", "structure": {"cell": {"a": 21.234, "b": 4.478, "c": 10.824, "beta": 104.93}, "sites": [["La", "4i", 0.2757, 0, 0.1551], ["La", "4i", 0.3685, 0, 0.503], ["La", "4i", 0.3715, 0, 0.8605], ["La", "4i", 0.4603, 0, 0.2299], ["Rh", "4i", 0.2415, 0, 0.601], ["In", "2a", 0, 0, 0], ["In", "2c", 0, 0, 0.5], ["Ge", "4i", 0.0674, 0, 0.286], ["Ge", "4i", 0.1365, 0, 0.6953], ["Ge", "4i", 0.1411, 0, 0.9403], ["Ge", "4i", 0.1989, 0, 0.3582]], "relaxed_in": "r²SCAN", "starting_structure": "a guess, made by putting other elements into another crystal's structure, and relaxing or resizing it with learned potentials"}, "values": {"sites": {"La1": {"Vzz_1e21_V_per_m2": -4.08, "asymmetry": 0.64, "isotope": "139La", "quadrupole_coupling_size_MHz": 20.3, "highest_NQR_line_MHz": 4.16}, "La2": {"Vzz_1e21_V_per_m2": -3.33, "asymmetry": 0.86, "isotope": "139La", "quadrupole_coupling_size_MHz": 16.6, "highest_NQR_line_MHz": 3.27}, "La3": {"Vzz_1e21_V_per_m2": 9.67, "asymmetry": 0.18, "isotope": "139La", "quadrupole_coupling_size_MHz": 48.1, "highest_NQR_line_MHz": 10.3}, "La4": {"Vzz_1e21_V_per_m2": 8.51, "asymmetry": 0.43, "isotope": "139La", "quadrupole_coupling_size_MHz": 42.4, "highest_NQR_line_MHz": 8.91}, "Rh": {"Vzz_1e21_V_per_m2": 3.74, "asymmetry": 0.78}, "In1": {"Vzz_1e21_V_per_m2": -10.7, "asymmetry": 0.08, "Vzz_axis": "along b", "isotope": "115In", "quadrupole_coupling_size_MHz": 200, "highest_NQR_line_MHz": 33.2}, "In2": {"Vzz_1e21_V_per_m2": -7.42, "asymmetry": 0.22, "Vzz_axis": "along b", "isotope": "115In", "quadrupole_coupling_size_MHz": 139, "highest_NQR_line_MHz": 23.0}, "Ge1": {"Vzz_1e21_V_per_m2": -12.2, "asymmetry": 0.3, "isotope": "73Ge", "quadrupole_coupling_size_MHz": 58.0, "highest_NQR_line_MHz": 9.6}, "Ge2": {"Vzz_1e21_V_per_m2": -12.5, "asymmetry": 0.49, "isotope": "73Ge", "quadrupole_coupling_size_MHz": 59.5, "highest_NQR_line_MHz": 9.71}, "Ge3": {"Vzz_1e21_V_per_m2": -9.0, "asymmetry": 0.78, "isotope": "73Ge", "quadrupole_coupling_size_MHz": 42.6, "highest_NQR_line_MHz": 6.74}, "Ge4": {"Vzz_1e21_V_per_m2": 9.72, "asymmetry": 0.15, "isotope": "73Ge", "quadrupole_coupling_size_MHz": 46.1, "highest_NQR_line_MHz": 7.66}}}, "ground_state": {"method": "r²SCAN", "program": "dft", "energy_above_hull_meV_per_atom": 25, "magnetic_order": "ferromagnetic", "kind_of_order_is_decided_in_this_method": false}, "notes_on_the_results": {"notes": ["By Löwdin's projections, In1's p orbital along the axis of Vzz holds 0.82 electrons, and the two across it 0.59 each on average; In2's p orbital along the axis of Vzz holds 0.81 electrons, and the two across it 0.61 each on average. These counts move charge from anions to cations, so they compare only between sites with like neighbours, and to about 0.03 electron. In our tests such counts followed large changes of a gradient, but not always those of about 10%.", "At La1, La2, La3, La4, Rh, Ge1, Ge2, Ge3 and Ge4, a coarser mesh of k-points may change the gradient by up to a quarter, or by 0.04 × 10²¹ V/m² where it is small.", "Where the asymmetry is near 1, Vzz's sign and axis say little.", "The remaining notes are on the crystal's structure and ground state.", "The magnetic order is undecided, since no order with opposed spins was tried. DFT often gives a metal weak moments that the real one lacks, so this one's may not be real."]}, "run_times": {"this_property": ["r²SCAN single point with electric field gradients, 2 runs (20 atoms, spin-polarised): 2.1 min (192 k-points) and 6.0 min (450 k-points) on 16 vCPUs (AMD EPYC).", "r²SCAN single point (20 atoms, 192 k-points, spin-polarised): 4.2 min on 16 vCPUs (Intel Xeon).", "Together these used 3.3 vCPU-hours."]}}